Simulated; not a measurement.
{"formula": "Sc4GeSiC2", "space_group": "P-6m2", "property": "Bader charges", "method": {"name": "r²SCAN, with Bader's analysis of the density", "program": "our DFT code", "known_error": "In our tests on over 100 crystals, our DFT code's and VASP's mean charges of an element differed by 0.01 e in the median, and by about 0.3 e at most, in perchlorates, where our DFT code's match a calculation with all the electrons."}, "notes": ["A Bader charge is not an oxidation state: in a salt it's usually smaller, and in an alloy it also counts how the atoms share the space.", "Our own script averages the atoms' charges, and gives any maximum of the density on a bond between two like atoms of a non-metal or metalloid to those atoms.", "Electrons between the atoms, as in an electride, count as an atom's unless the density has a maximum there."], "structure": {"cell": {"a": 3.308, "c": 13.951}, "sites": [["Sc", "2g", 0, 0, 0.3399], ["Sc", "2h", "1/3", "2/3", 0.1628], ["Ge", "1a", 0, 0, 0], ["Si", "1d", "1/3", "2/3", 0.5], ["C", "2i", "2/3", "1/3", 0.2509]], "relaxed_in": "r²SCAN", "starting_structure": "a calculated one from the Open Quantum Materials Database"}, "values": {"mean_charges_e": {"Sc": 1.67, "Ge": -1.14, "Si": -1.18, "C": -2.19}, "mean_basin_volumes_Å3": {"Sc": 10.4, "Ge": 28.2, "Si": 27.9, "C": 17.2}}, "ground_state": {"method": "r²SCAN", "program": "our DFT code", "energy_above_hull_meV_per_atom": 78, "magnetic_order": "none"}, "run_times": {"this_property": ["Our DFT code, r²SCAN single point with Bader charges (8 atoms, 900 k-points): 17 s on 4 vCPUs (AMD EPYC)."]}}